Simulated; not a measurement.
{"formula": "Lu6WO12", "space_group": "R-3", "property": "point defect", "of": {"defect": "W on Lu's site"}, "method": {"name": "r²SCAN supercell at one k-point, searched from several starting structures in PBEsol, relaxed in VASP, given its energies by single points in our DFT code, corrected for its size, and set against HSE06's band edges", "program": "VASP 6.6.1 for the supercells' structures, with our DFT code for their energies, our DFT code for the band edges and the permittivity, our DFT code for the search for higher spins, and pydefect 0.10.1 for the correction", "known_error": "This sort of defect wasn't checked systematically, but donors' levels deeper than 0.1 eV were 0.4 eV from measured ones on average, and anion vacancies' 0.6 eV; formation energies were 0.5 eV off for Schottky and Frenkel pairs, nearly all in halides, and a like calculation of neutral oxygen vacancies was 0.8 eV off. All those tests but the oxygen vacancies' had VASP's energies for the supercells, and not our DFT code's. For those energies the cells weren't relaxed again in our DFT code, which would usually change the energies only slightly. A capture's relaxation and emission peak are more sensitive to that."}, "notes": ["Charges from +3 to +1 were calculated, in a supercell of 76 atoms whose images lie 9.6 Å apart. There, at one mean-value k-point, away from Γ, VASP relaxed ten defect structures with PBEsol, and then, with r²SCAN, the best at each charge that the defect held. A relaxation stops, often at its first step in the second functional, once it is predicted to gain under 4 meV more in the first or 8 meV in the second, and that gain is counted. One that runs out of steps may have up to 50 meV left. The size correction (after Kumagai and Oba) uses a static permittivity of 18 to 27 by axis.", "Where W has a partly filled d or f shell, its levels are less sure, since r²SCAN misplaces such a shell.", "The remaining notes are on the crystal's structure and ground state.", "In a wide-gap oxide of Ti, V, Nb, Ta, Mo or W, the gap in r²SCAN is typically 0 to 15% below the measured edge of absorption, by our tests.", "With spin–orbit coupling a gap in r²SCAN is usually too narrow, so it needn't be nearer the real one than the gap without."], "caution": "Some of these results are doubtful; see the notes after them.", "structure": {"cell": {"a": 9.601, "c": 9.118}, "sites": [["Lu", "18f", 0.0395, 0.2535, 0.6422], ["W", "3a", 0, 0, 0], ["O", "18f", 0.0301, 0.2209, 0.3981], ["O", "18f", 0.0338, 0.1836, 0.8852]], "relaxed_in": "r²SCAN", "starting_structure": "a calculated one from the Alexandria database"}, "values": {"host_band_gap_eV": 4.32, "stable_charges": [3, 2, 1, 0], "further_charges_may_be_stable": true, "transition_levels": [{"charges": "+3/+2", "above_valence_band_eV": 3.07, "below_conduction_band_eV": 1.24}, {"charges": "+2/+1", "above_valence_band_eV": 3.37, "below_conduction_band_eV": 0.95}, {"charges": "+1/0", "above_valence_band_eV": null, "below_conduction_band_eV": null}], "formation_energy_with_fermi_level_at_valence_band_top_eV": {"+3": -7.9, "+2": -4.83, "+1": -1.46, "0": null}, "formation_energy_with_fermi_level_in_mid_gap_eV": -1.43, "growth_for_these_energies": {"favours_the_defect": "most", "chemical_potentials_from_elements_at_0_K_eV": {"W": 0.0, "Lu": -4.62}, "in_equilibrium_with": ["elemental W", "solid Lu₂WO₆ from the Materials Project"]}, "opposite_growth": {"chemical_potentials_from_elements_at_0_K_eV": {"W": -7.13, "Lu": -8.0}, "in_equilibrium_with": ["O₂ gas at 1000 K and 1 bar", "solid Lu₂O₃ from the Materials Project"], "adds_to_formation_energy_eV": 3.75}, "unpaired_electrons": {"+3": 0, "+2": 1, "+1": 2}, "capture_of_a_carrier": {"charge_before": 2, "captures": "hole", "zero_phonon_line_eV": 3.07, "relaxation_energy_eV": 0.93, "mean_phonon_energy_meV": 69, "huang_rhys_factor": 13.6, "classical_barrier_to_nonradiative_capture_eV": 1.24, "emission_peak_if_radiative_eV": 2.14, "emission_width_at_300_K_eV": 0.64}}, "ground_state": {"method": "r²SCAN", "program": "our DFT code", "energy_above_hull_meV_per_atom": 0, "magnetic_order": "none"}, "notes_on_the_results": {"notes": ["Aligned by the mean electrostatic potential, HSE06's valence-band top lies 0.96 eV below r²SCAN's, and its conduction-band bottom 0.40 eV above r²SCAN's, whose gap is 2.96 eV with the supercell's settings. These values leave out spin–orbit coupling, which narrows the ground state's gap by 0.24 eV. Unless it is said below, a deep level stays put while those edges move, so its depth changes by that edge's shift.", "The formation energies and levels are from single points in our DFT code with r²SCAN, at the same k-point, on the structures that VASP relaxed: the perfect cell's and the defect's at charges of +3, +2 and +1. The elements' energies are our DFT code's too, as the chemical potentials are. The structures, the spins, the orbitals that decide which states count, the band masses and the relaxation that follows a capture are VASP's. So are r²SCAN's own gap and band edges above.", "The level (+1/0) isn't given: a further electron may well be held like the one before it, but this method can't show how deeply. It isn't known whether the defect can turn negative.", "At a charge of +3, it has 6 O at 1.88 to 2.00 Å, where Lu had 6 O at 2.14 to 2.35 Å. At a charge of +2, with one unpaired electron and 71% of the atoms' spin on one W, it has 6 O at 1.87 to 2.09 Å, where Lu had 6 O at 2.14 to 2.35 Å. At a charge of +1, with two unpaired electrons and 68% of the atoms' spin on one W, it has 6 O at 1.96 to 2.11 Å, where Lu had 6 O at 2.14 to 2.35 Å.", "Where a closed shell's last filled and first empty orbitals lay close in energy and were at least partly localised, our DFT code relaxed it in r²SCAN both without spin and as a triplet. For the charge of +1, where they lay 0.26 eV apart, the triplet was then relaxed in VASP too, and there it lies 0.37 eV lower than the closed shell, and so takes its place. No state with opposed spins and no net moment was sought.", "At a charge of +2 the defect can capture a hole from the valence-band top, which frees 3.07 eV. The atoms then move, by 2.6 amu^½ Å in mass-weighted distance, and give 0.93 eV to phonons, so the emission peaks at 2.14 eV. Of that relaxation, 0.41 eV is the correction for the cell's size, mostly for the ions' polarisation beyond it. The motion and its forces are only those within the cell. By the forces that set off that motion, the phonons' mean energy is 69 meV, and so the Huang–Rhys factor is 14. That makes the band 0.59 eV wide at half its height in the cold, and 0.64 eV at 300 K. The two states' parabolas cross 1.2 eV up, which is the classical barrier to capture without light. Any error in HSE06's gap passes into these energies. Stiff modes rule the phonons' mean energy, so the Huang–Rhys factor is a lower bound. This isn't the light of a transition within W's own d or f shells, which wasn't calculated. In our tests in GaN, this method's emission peaks were 0.15 to 0.9 eV too low.", "These numbers aren't settled, and are only for information. With the Fermi level at the valence-band top, the formation energy came out at 2.75 eV or less at a charge of 0. A bound isn't a run's energy, but that of the next charge with a weakly bound carrier added.", "O₂ is taken as no richer than at 1000 K and 1 bar, and all else is at 0 K. With the Fermi level less than 2.63 eV above the valence-band top its energy is below zero, so it would form until it had pushed the Fermi level back.", "Each charge's spin was chosen at a k-point that splits degenerate levels, and in PBEsol unless another came close there or a triplet was run as above, so a higher one may be the true one. Only the nearest neighbours are listed, so longer bonds may be left out. In such a compound of W, HSE06's gap may be too wide as well as too narrow, and the levels' depths err with it. The edges' error also passes into the formation energies of charged states, and of those with a shallow or localised carrier."]}, "run_times": {"this_property": ["Our DFT code, r²SCAN single point, 5 runs: from 7 s (19 atoms, 54 k-points) to 67 s (76 atoms, 1 k-point, spin-polarised, charged cell) on 4 vCPUs, summing to 3.1 min.", "Our DFT code, HSE06 single point with band energies (19 atoms, 3×3×3 k-mesh, bands at 4 k-points): 88 s on 16 vCPUs (AMD EPYC).", "Our DFT code, r²SCAN single point with band energies (19 atoms, 100 k-points, bands at 4 k-points): 15 s on 4 vCPUs (AMD EPYC).", "Our DFT code, r²SCAN DFPT Γ-point phonons, permittivity and Born charges with their ground state (19 atoms, 54 k-points, further k-points of its own for the field's response): 4.3 min on 4 vCPUs (Intel Xeon Platinum 8488C).", "pydefect, finite-size charge corrections, 17 runs: 2 to 6 s each on 4 vCPUs, summing to 41 s.", "Our DFT code, r²SCAN relaxation of a supercell's atoms, to compare its spins, 2 runs (76 atoms, 1 k-point): 86 s (2 steps) and 8.3 min (spin-polarised, 7 steps) on 4 vCPUs (Intel Xeon).", "Its runs, timed or not, include those on the perfect crystal, and any on an element, but not those behind its hull of competing phases."]}}